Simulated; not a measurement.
{"formula": "Ti3BBi", "space_group": "P6_3/mmc", "property": "electric field gradients and quadrupole couplings", "method": {"name": "r²SCAN", "program": "dft", "known_error": "In our tests on 74 crystals, 83 quadrupole couplings of various elements lay typically 10% from the measured ones, and within 25% four times in five, though small ones can be far off."}, "notes": ["The gradients are for atoms at rest. Vzz is the tensor's principal value of largest size. A coupling is the size of eQVzz/h, for the isotope's tabulated quadrupole moment Q (Stone, IAEA, INDC(NDS)-0833, 2021, and for Bi arXiv:2503.19488). The gradients are calculated with harder PAW data than usual, which can change the gradients at elements other than Bi by about a tenth.", "Spin–orbit coupling is left out, which can move the gradients at and beside Bi. In our tests it moved some heavy elements' by next to nothing, and Bi's in Bi₂Se₃ by over half."], "caution": "Some of these results are doubtful; see the notes after them.", "structure": {"cell": {"a": 6.088, "c": 5.049}, "sites": [["Ti", "6h", 0.8326, 0.6652, 0.25], ["B", "2a", 0, 0, 0], ["Bi", "2c", "1/3", "2/3", 0.25]], "relaxed_in": "r²SCAN", "starting_structure": "a calculated one from the Alexandria database"}, "values": {"sites": {"Ti": {"Vzz_1e21_V_per_m2": 7.02, "asymmetry": 0.72, "isotope": "49Ti", "quadrupole_coupling_size_MHz": 41.9, "highest_NQR_line_MHz": 8.49}, "B": {"Vzz_1e21_V_per_m2": 0.75, "asymmetry": 0.0, "isotope": "11B", "quadrupole_coupling_size_MHz": 0.74, "highest_NQR_line_MHz": 0.37}, "Bi": {"Vzz_1e21_V_per_m2": 6.75, "asymmetry": 0.0, "Vzz_axis": "along c", "isotope": "209Bi", "quadrupole_coupling_size_MHz": 68.9, "highest_NQR_line_MHz": 11.5}}}, "ground_state": {"method": "r²SCAN", "program": "dft", "energy_above_hull_meV_per_atom": 103, "magnetic_order": "none"}, "notes_on_the_results": {"notes": ["By Löwdin's projections, Bi's p orbital along the axis of Vzz holds 1.28 electrons, and the two across it 1.28 each on average. These counts move charge from anions to cations, so they compare only between sites with like neighbours, and to about 0.03 electron. In our tests an imbalance of under 0.2 electron followed the gradient poorly.", "At Ti and B, a coarser mesh of k-points may change the gradient by up to a quarter, or by 0.04 × 10²¹ V/m² where it is small."]}, "run_times": {"this_property": ["r²SCAN single point with electric field gradients (10 atoms, 3,136 k-points, 800 eV cutoff): 37 s on 16 vCPUs (Intel Xeon).", "r²SCAN single point with electric field gradients (10 atoms, 1,573 k-points, 800 eV cutoff): 1.9 min on 4 vCPUs (Intel Xeon).", "r²SCAN single point (10 atoms, 640 k-points): 37 s on 4 vCPUs (Intel Xeon).", "Together these used 20 vCPU-minutes."]}}